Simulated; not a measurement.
{"formula": "ScSbSe3", "space_group": "R3m", "property": "point defect", "of": {"defect": "Se vacancy", "site": ["Se", "3a", 0, 0, 0.8157]}, "method": {"name": "HSE06 supercell at one k-point, with the atoms held where r²SCAN+rVV10 left them after a search in PBEsol, and corrected for its size", "program": "VASP 6.6.1, with our DFT code for the band gap and the permittivities, our DFT code for the step to the valence-band top, and pydefect 0.10.1 for the correction", "known_error": "Seven anion vacancies' levels were 0.5 eV from measured ones on average. Any check of this hybrid's levels against measurement, here or in the notes, used r²SCAN's step from the supercell's highest filled level to the valence-band top. None was repeated with the hybrid's own step, which is used here. That step is calculated in our DFT code, and is taken to be the same in VASP."}, "notes": ["Charges from +2 to −4 were calculated, in a supercell of 50 atoms whose images lie 10.4 Å apart. There, at one mean-value k-point, away from Γ, VASP relaxed 26 defect structures with PBEsol, and then, with r²SCAN+rVV10, the best at each charge that the defect held. A relaxation stops, often at its first step in the second functional, once it is predicted to gain under 4 meV more in the first or 8 meV in the second, and that gain is counted. One that runs out of steps may have up to 50 meV left. The size correction (after Kumagai and Oba) uses a static permittivity of 12 to 53 by axis. Of three sites it is on the one that is lowest at a charge of +2, by 0.48 and 0.65 eV in PBEsol. Its other charges were started only there, and on another site its levels may differ.", "The remaining notes are on the crystal's structure and ground state.", "Without spin–orbit coupling, a narrow gap in r²SCAN+rVV10 of a compound of Sb, Te, Hg or Tl can be too wide as well as too narrow.", "With spin–orbit coupling a gap in r²SCAN+rVV10 is usually too narrow, so it needn't be nearer the real one than the gap without."], "caution": "Some of these results are doubtful; see the notes after them.", "structure": {"cell": {"a": 3.935, "c": 28.501}, "sites": [["Sc", "3a", 0, 0, 0], ["Sb", "3a", 0, 0, 0.2031], ["Se", "3a", 0, 0, 0.38], ["Se", "3a", 0, 0, 0.6077], ["Se", "3a", 0, 0, 0.8157]], "relaxed_in": "r²SCAN+rVV10", "starting_structure": "a calculated one, made by putting other elements into a structure from the Materials Project or the Crystallography Open Database and relaxing it with the learned potential PET-OMat"}, "values": {"host_band_gap_eV": 1.24, "stable_charges": [2, -2], "further_charges_may_be_stable": true, "transition_levels": [{"charges": "+2/-2", "above_valence_band_eV": 0.1, "below_conduction_band_eV": 1.13}]}, "ground_state": {"method": "r²SCAN+rVV10", "program": "our DFT code", "energy_above_hull_meV_per_atom": 41, "magnetic_order": "none"}, "notes_on_the_results": {"notes": ["VASP then ran HSE06 on seven of the defect's structures and on the perfect cell, with the atoms held. Those are the states that were stable in r²SCAN or might become so, and the hybrid hasn't tested any other charge. The valence-band top is the perfect cell's highest level, moved by HSE06's own step from its k-point to the true top, and the gap of 1.2 eV is HSE06's by our DFT code. These values leave out spin–orbit coupling, which narrows the ground state's gap by 0.26 eV. The step from the perfect cell's highest filled level to the valence-band top is 0.33 eV, by two HSE06 runs in our DFT code on r²SCAN+rVV10's structures: the perfect supercell at its one k-point, and the crystal's own cell on a k-mesh. Having only one k-point shifts that level, usually downwards through the exact exchange, and counting the step from it cancels that error.", "The study in r²SCAN has these doubts. A charge more negative than −2 would be unusual for this defect, and isn't counted. With the Fermi level at the conduction-band bottom, Sb on Se's site and a distant vacancy of Sb together cost 0.9 eV less, so there this vacancy may turn into such a pair. Whether a charge more negative than −2 is stable isn't known, since that turns on an energy that this method can't give. The hybrid ran only on its structures, so a level beside a charge of −3 isn't settled here either.", "As the Fermi level rises through the gap, the defect's charge seems to go from +2 to −2, then −4. (+2/−2) lies 0.10 eV above the valence-band top and 1.13 eV below the conduction-band bottom. It takes more than one electron at once (negative U), and there the charge +1 lies 0.44 eV higher, 0 lies 0.16 eV higher by a hydrogen-like estimate and −1 lies 0.06 eV higher by a hydrogen-like estimate. (−2/−4) isn't settled, and came out 0.55 eV above the valence-band top and 0.69 eV below the conduction-band bottom. It takes more than one electron at once, but there the charge −3 lies 0.05 eV higher, so near that a negative U isn't shown.", "Counting from the valence-band top, the study from r²SCAN+rVV10's energies, in the same gap, has (+2/−2) at 0.06 eV; (−2/−3) at 0.46 eV; (−3/−4) at 0.52 eV. Not all of that study's levels are settled.", "At a charge of +2, its 3 nearest Sb (at first 2.75 Å away) move about 0.05 Å outwards. At a charge of −2, one Sb atom nearby moves 3.4 Å, into the empty site, and then has 3 Se at 2.70 to 3.28 Å and 2 Sb at 2.92 Å. At a charge of −4, one Sb atom nearby moves 2.8 Å, into the empty site, and then has 2 Sb at 2.70 to 2.75 Å.", "That near the valence-band top, and at so high a charge, (+2/−2) may not lie in the gap at all, given the error of the correction for the cell's size. At a charge of −4 the defect has more electrons than its kind usually holds. The extra electrons may be trapped on the host's atoms beside it, and no run shows whether they would be lower if trapped far away.", "At a charge of −2 it has in effect become Sb on Se's site beside a vacancy of Sb. No barrier to that change was calculated, so a plain vacancy may persist, with other levels. Only the nearest neighbours are listed, so longer bonds may be left out.", "The remaining notes are on the crystal's structure and ground state.", "Another structure of this formula, one from Alexandria in space group P2_1/m, lies 14 meV per atom below the crystal."]}, "run_times": {"this_property": ["Our DFT code, r²SCAN single point, 2 runs (5 atoms): 6 s (100 k-points) and 7 s (392 k-points) on 4 vCPUs (AMD EPYC).", "Our DFT code, r²SCAN single point with band energies, 4 runs (5 atoms, 100 k-points): from 7 s (bands at 60 k-points) to 9 s (bands at 19 k-points) on 4 vCPUs (AMD EPYC), summing to 31 s.", "Our DFT code, HSE06 single point with band energies (5 atoms, 121 k-points, bands at 3 k-points): 56 s on 16 vCPUs (AMD EPYC).", "Our DFT code, r²SCAN single point with band energies (5 atoms, 169 k-points, bands at 4 k-points): 7 s on 4 vCPUs (AMD EPYC).", "Our DFT code, r²SCAN DFPT Γ-point phonons, permittivity and Born charges with their ground state (5 atoms, 242 k-points, further k-points of its own for the field's response): 38 s on 16 vCPUs (AMD EPYC).", "pydefect, finite-size charge corrections, 33 runs: 2 to 3 s each on 4 vCPUs (Intel Xeon), summing to 71 s.", "Our DFT code, HSE06 single point of the perfect supercell for the step to the valence-band top (50 atoms, 1 k-point): 15 s on 16 vCPUs (Intel Xeon).", "Our DFT code, HSE06 single point with band edges for the step to the valence-band top (5 atoms, 192 k-points): 10 s on 16 vCPUs (Intel Xeon).", "Its runs, timed or not, include those on the perfect crystal, and the semilocal search for the defect's structures."]}}